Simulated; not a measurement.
{"formula": "Sr3Pt2Cu4", "space_group": "C2/m", "property": "optical response and colour of a metal", "method": {"name": "r²SCAN", "program": "dft", "known_error": "In our tests on 21 metals, its reflectance near 633 nm missed the measured one by 4 percentage points in the median, but by 19 to 28 in copper, TiN and AuAl₂, and in an earlier test by 38 in VN."}, "notes": ["The spectrum is that of independent particles, without local fields or spin–orbit coupling. The free electrons' damping isn't calculated, but taken as 0.1 eV. The transitions between bands are smeared by 0.1 eV, and their lifetimes, which would smooth peaks and dips, are left out.", "A reflectance is a flat surface's at normal incidence, and the colour is that of its mirror reflection in daylight. They and ε are means over polarisations. The film is free-standing and has that mean ε, and the sunlight is AM1.5G. The sphere is far smaller than the wavelength, and a value for a range is a mean over photon energy.", "r²SCAN puts the filled d bands of Cu too high, so any transitions from them begin too low, in a true metal by some tenths of an eV.", "The lowest plasmon is taken as the first energy at which ε₁ rises through zero with an ε₂ under 2, or under 5 if that zero is sharp. The strongest peak of energy loss can lie far higher."], "values": {"unscreened_plasma_energy_of_free_electrons_eV": 3.95, "least_unscreened_plasma_energy_over_polarisations_eV": 3.25, "polarisation_of_plasmon_and_onset": "in the direction in which the crystal conducts best", "lowest_plasmon_eV": 7.31, "interband_onset_eV": null, "reflectance_percent": {"450 nm": 47, "550 nm": 41, "633 nm": 42, "650 nm": 42}, "permittivity_at_633_nm": {"ε1": 2.4, "ε2": 11}, "interband_ε2": {"0.5 eV": 49, "0.75 eV": 17, "1 eV": 12, "1.25 eV": 11, "1.5 eV": 8.8, "2 eV": 11, "3 eV": 10, "5 eV": 4.3}, "colour_CIELAB": {"L*": 71, "a*": 3, "b*": -6, "C*": 6}, "sunlight_absorbed_by_an_opaque_piece_percent": 49, "daylight_through_a_10_nm_film_percent": 37, "width_of_hyperbolic_range_eV": 0.0, "absorption_of_a_small_sphere_in_water_um2_per_um3": {"400 to 700 nm": 17, "700 to 1350 nm": 11}, "mean_interband_ε2_from_800_to_2500_nm": 16}, "structure": {"cell": {"a": 11.213, "b": 4.272, "c": 8.515, "beta": 101.81}, "sites": [["Sr", "2a", 0, 0, 0], ["Sr", "4i", 0.3297, 0, 0.3376], ["Pt", "4i", 0.3913, 0, 0.7237], ["Cu", "4i", 0.0506, 0, 0.3895], ["Cu", "4i", 0.2768, 0, 0.9457]], "relaxed_in": "r²SCAN", "starting_structure": "a calculated one from the Alexandria database"}, "ground_state": {"method": "r²SCAN", "program": "dft", "energy_above_hull_meV_per_atom": 55, "magnetic_order": "none"}, "notes_on_the_results": {"notes": ["The free electrons' plasma energy is 3.95 eV (4.6 along b, 3.8 at 30° from a and 3.3 at 42° from c). The plasmon is given for light polarised in the direction in which the crystal conducts best. That polarisation's ε₁ first rises through zero at 1.61 eV, but with an ε₂ of 13 that is too damped to count as a plasmon. The lowest zero that is sharp, or has little loss, is the plasmon at 7.31 eV.", "Up to 8 eV, the mean ε₂ of the transitions between bands has a local peak of 14 at 2.6 eV. For light polarised in the direction in which the crystal conducts best, the ε₂ of the transitions between bands is already over 1 at 0.3 eV, the lowest energy that is looked at, so no onset is given. A clear window, in which it stays under 1 just above the plasmon, is looked for only where the plasmon lies under 5 eV.", "At 633 nm, by axis, ε is −2.2 + 12i at 31° from c, 0.61 + 16i along b and 8.8 + 4.8i at 43° from a. Depending on the polarisation, the reflectance runs from 29 to 50%, a contrast of 21 points.", "Between 0.5 and 5 eV, a small sphere of it in water absorbs with its most prominent peak at 1.16 eV, where its cross-section for each volume is 14 μm² per μm³ and ε is −2.2 + 3.9i for the polarisation that absorbs most. By 5 eV that cross-section has risen further, to 118. The sphere's plasmon needs ε₁ near −3.5 and a small ε₂.", "From 2.54 eV to 4.24 eV, ε₁ is negative for one polarisation and positive for another, and that is the widest of several such stretches. But to count as hyperbolic it has to be larger in size than ε₂ in both, and no such range is 0.05 eV wide. Within that stretch it comes nearest at 3.20 eV, where ε is −4.3 + 9.5i at 29° from c and 4.5 + 8.5i at 41° from a."]}, "run_times": {"this_property": ["r²SCAN single point with independent-particle optics (9 atoms, 300 k-points, 154 bands, k·p interpolation between the k-points): 3.0 min on 4 vCPUs (AMD EPYC)."]}}